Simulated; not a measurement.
{"formula": "Sr2PtSbO6", "space_group": "C2/m", "property": "electric field gradients and quadrupole couplings", "method": {"name": "r²SCAN", "program": "dft", "known_error": "In our tests on 74 crystals, none a known magnet or with a U, 83 quadrupole couplings lay typically 10% from the measured ones, but small ones can be far off, and in four salts with nearly degenerate d orbitals Fe's Mössbauer splittings were mostly 1.6 to 3 times too large."}, "notes": ["The gradients are for atoms at rest. Vzz is the tensor's principal value of largest size. A coupling is the size of eQVzz/h, for the isotope's tabulated quadrupole moment Q (Stone, IAEA, INDC(NDS)-0833, 2021). A site's number counts its element's sites in the structure's order.", "Spin–orbit coupling is left out, which can move the gradients at and beside Pt and Sb. In our tests it moved some heavy elements' by next to nothing, and Bi's in Bi₂Se₃ by over half.", "The gradients are those of the magnetic state, whose order, uneven filling of the orbitals or slight distortion can give a site a gradient or an asymmetry that the structure's symmetry forbids. Where it makes a site's atoms differ, the largest is given. An NQR line leaves out the hyperfine field of that order, which would split it.", "The remaining notes are on the crystal's structure and ground state.", "With spin–orbit coupling a gap in r²SCAN is usually too narrow, so it needn't be nearer the real one than the gap without.", "The magnetic orders were compared without spin–orbit coupling, which is strong on Pt, and can change which is lowest.", "r²SCAN can choose the wrong magnetic order, or give one to a crystal that really has none."], "caution": "The crystal's structure or ground state is in some doubt; see the notes after the results.", "values": {"sites": {"Sr": {"Vzz_1e21_V_per_m2": -6.81, "asymmetry": 0.56, "isotope": "87Sr", "quadrupole_coupling_size_MHz": 50.2, "highest_NQR_line_MHz": 8.16}, "Pt": {"Vzz_1e21_V_per_m2": null}, "Sb": {"Vzz_1e21_V_per_m2": -19.2, "asymmetry": 0.02, "Vzz_axis": "towards a neighbouring O", "isotope": "121Sb", "quadrupole_coupling_size_MHz": 252, "highest_NQR_line_MHz": 75.7}, "O1": {"Vzz_1e21_V_per_m2": 9.62, "asymmetry": 0.22, "isotope": "17O", "quadrupole_coupling_size_MHz": 5.96, "highest_NQR_line_MHz": 1.77}, "O2": {"Vzz_1e21_V_per_m2": 9.62, "asymmetry": 0.29, "isotope": "17O", "quadrupole_coupling_size_MHz": 5.95, "highest_NQR_line_MHz": 1.76}}}, "structure": {"cell": {"a": 11.077, "b": 5.426, "c": 4.98, "beta": 109.61}, "sites": [["Sr", "4i", 0.2324, 0, 0.7151], ["Pt", "2a", 0, 0, 0], ["Sb", "2d", 0, 0.5, 0.5], ["O", "4i", 0.3261, 0, 0.2334], ["O", "8j", 0.073, 0.2468, 0.2952]], "relaxed_in": "r²SCAN", "starting_structure": "a calculated one from the Alexandria database"}, "ground_state": {"method": "r²SCAN", "program": "dft", "energy_above_hull_meV_per_atom": 64, "magnetic_order": "antiferromagnetic"}, "notes_on_the_results": {"notes": ["In 10²¹ V/m², Vzz comes out as −16.4 (asymmetry 0.15) at Pt. That isn't given as a value, since it's what is left of large parts that cancel, on which our codes have disagreed.", "By Löwdin's projections, Sb's p orbital along the axis of Vzz holds 0.60 electrons, and the two across it 0.59 each on average. These counts move charge from anions to cations, so they compare only between sites with like neighbours, and to about 0.03 electron. In our tests an imbalance of under 0.2 electron followed the gradient poorly.", "The remaining notes are on the crystal's structure and ground state.", "Without a U, the gap in r²SCAN of a compound with moments on an open d shell can be several times too narrow."]}, "run_times": {"this_property": ["r²SCAN single point with electric field gradients (20 atoms, 140 k-points, spin-polarised): 52 s on 16 vCPUs (AMD EPYC).", "r²SCAN single point (20 atoms, 140 k-points, spin-polarised): 59 s on 16 vCPUs (AMD EPYC).", "Together these used 30 vCPU-minutes."]}}